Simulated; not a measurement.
{"formula": "Cr2MnPt9", "space_group": "P4/mmm", "property": "relaxed structure and formation energy", "method": {"name": "r²SCAN", "program": "our DFT code", "known_error": "On magnetic metals in our tests, it missed measured formation enthalpies by 0.08 eV per atom and volumes by 2% on average. Its competing phases and elements may have used any of our builds. Put on one zero, their energies agreed within 0.13 meV per atom in nine of ten, but about one magnetic run in fifty ended in another state."}, "notes": ["A learned potential took the relaxation's first steps, and DFT finished it. No distortion of lower symmetry was looked for, except any that an order of spins or orbitals brings, so the crystal may be unstable against one.", "The values with spin–orbit coupling rest on a further run, with no atom moved and the spins started along c. All the others leave it out. In our tests on six compounds, our DFT code and VASP differed by 0.01 eV per atom on average in the coupling's effect on the formation energy.", "The hull is built from a list of measured and predicted phases of these elements, in the same method. Most of those were relaxed by a learned potential and then loosely by DFT, which in a few left the potential's cell as it was.", "In our tests the cohesive energies of 22 transition metals missed by 0.4 eV per atom on average, and a compound carries its elements' errors in proportion.", "The states at the Fermi level are averaged over about 0.1 eV.", "A label such as Pt1 counts that element's sites, in the structure's order.", "The formation energy is relative to antiferromagnetic bcc Cr, antiferromagnetic δ-Mn (lower in r²SCAN than its usual form) and fcc Pt.", "Our list of phases has no other structure of this formula, so none was compared.", "r²SCAN puts the magnetic metals Cr, Fe and Co too low in energy beside many of their compounds, so one that has been made can seem unstable, most of all where that element is among its competing phases. In our tests, the formation energies of CoSb, Co₂P, Zr₂Co, HfCo₂, FeGe, FeSi and Cr₃Si lay about 0.1 to 0.2 eV per atom above measured ones, but those of Pt's alloys with Cr or Fe (CrPt₃, FePt, FePt₃ and Fe₃Pt) lay about as far below.", "A non-collinear magnetic order, of which none was calculated, may be lower.", "r²SCAN can give a metal moments that are too large, or that the real one lacks, and can choose the wrong order."], "caution": "Some of these results are doubtful; see the notes after them.", "values": {"formation_energy_eV_per_atom": -0.395, "energy_above_hull_meV_per_atom": 0, "cohesive_energy_eV_per_atom": 5.51, "band_gap_eV": 0.0, "states_at_fermi_level_per_eV_per_atom": 0.95, "unenhanced_sommerfeld_coefficient_mJ_per_K2_per_mol_of_atoms": 2.24, "density_g_per_cm3": 17.81, "volume_Å3_per_atom": 14.87, "magnetic_order": "antiferromagnetic", "kind_of_order_is_decided_in_this_method": true, "net_moment_μB_per_formula_unit": 0.0, "formation_energy_with_spin_orbit_eV_per_atom": -0.378, "band_gap_with_spin_orbit_eV": 0.0, "states_at_fermi_level_with_spin_orbit_per_eV_per_atom": 0.98, "dimensions_of_bonding": 3, "is_polar": false, "nearest_neighbours_Å": {"Cr–Pt": 2.75, "Pt–Pt": 2.75, "Mn–Pt": 2.76}, "neighbours": {"Cr": "12 Pt (4 at 2.75 and 8 at 2.76 Å) [cuboctahedron]", "Mn": "12 Pt (4 at 2.76 and 8 at 2.77 Å) [cuboctahedron]", "Pt1": "4 Mn at 2.76 Å and 8 Pt at 2.77 Å [cuboctahedron]", "Pt2": "4 Cr at 2.75 Å and 8 Pt at 2.76 Å [cuboctahedron]", "Pt3": "8 Pt (4 at 2.75 and 4 at 2.76 Å) and 4 Cr at 2.76 Å [cuboctahedron]", "Pt4": "8 Pt (2 at 2.75, 4 at 2.76 and 2 at 2.77 Å), 2 Cr at 2.76 Å and 2 Mn at 2.77 Å [cuboctahedron]"}, "shortest_distances_of_other_pairs_Å": {"Cr–Cr": 3.88, "Mn–Mn": 3.91, "Cr–Mn": 3.91}, "lowest_mixture_of_other_formulas": [{"formula": "CrPt3", "space_group": "Pm-3m", "share_of_atoms": 0.667, "formation_energy_eV_per_atom": -0.334, "structure_is_from": "the Materials Project"}, {"formula": "MnPt3", "space_group": "Pm-3m", "share_of_atoms": 0.333, "formation_energy_eV_per_atom": -0.515, "structure_is_from": "the Materials Project"}], "energy_above_that_mixture_meV_per_atom": -1}, "structure": {"cell": {"a": 3.906, "c": 11.698}, "sites": [["Cr", "2g", 0, 0, 0.3342], ["Mn", "1a", 0, 0, 0], ["Pt", "1c", 0.5, 0.5, 0], ["Pt", "2e", 0, 0.5, 0.5], ["Pt", "2h", 0.5, 0.5, 0.3337], ["Pt", "4i", 0, 0.5, 0.1679]], "relaxed_in": "r²SCAN", "before_relaxation": {"source": "a calculated one from the Alexandria database", "space_group": "P4/mmm", "cell": {"a": 3.924, "c": 11.763}, "sites": [["Cr", "2g", 0, 0, 0.3345], ["Mn", "1a", 0, 0, 0], ["Pt", "1c", 0.5, 0.5, 0], ["Pt", "2e", 0, 0.5, 0.5], ["Pt", "2h", 0.5, 0.5, 0.3337], ["Pt", "4i", 0, 0.5, 0.168]]}}, "notes_on_the_results": {"notes": ["The relaxed crystal is itself among the listed phases, one from Alexandria.", "In its magnetic order, a distortion strains the crystal by up to 0.2% and shifts atoms by up to 0.03 Å, which is averaged out in the structure that is given."]}, "run_times": {"relaxation_and_ground_state": ["The learned potential PET-OMat, first guess at the structure, which DFT may not use (12 atoms): 13 s on 4 vCPUs (AMD EPYC).", "Our DFT code, r²SCAN single point, 4 runs (12 atoms, spin-polarised): from 13 s (50 k-points) to 31 s (256 k-points, light settings) on 4 vCPUs (AMD EPYC), summing to 90 s.", "Our DFT code, r²SCAN single point, 17 runs (spin-polarised): from 14 s (24 atoms, 128 k-points, light settings) to 3.6 min (48 atoms, 256 k-points) on 16 vCPUs, summing to 11 min.", "Our DFT code, r²SCAN relaxation, 5 runs (spin-polarised): from 14 s (12 atoms, 200 k-points, 5 steps) to 10 min (48 atoms, 256 k-points, 5 steps) on 16 vCPUs, summing to 13 min.", "Our DFT code, r²SCAN single point with band energies (48 atoms, 256 k-points, bands at 84 k-points, spin-polarised): 5.2 min on 16 vCPUs (AMD EPYC).", "Our DFT code, r²SCAN single point with density of states (48 atoms, 24 k-points, 192-point k-mesh for the density of states, spin-polarised): 1.8 min on 16 vCPUs (AMD EPYC).", "Our DFT code, r²SCAN+SOC single point with density of states (48 atoms, 24 k-points, 192-point k-mesh for the density of states): 7.2 min on 16 vCPUs (AMD EPYC).", "Together these used 10 vCPU-hours."]}}